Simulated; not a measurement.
{"formula": "MnGeP2", "space_group": "I-42d", "property": "relaxed structure and ground state", "method": {"name": "vdW-DF2", "program": "VASP 6.6.1", "in_general": "The crystal is relaxed with density functional theory in VASP, a plane-wave PAW code, using vdW-DF2, a nonlocal van der Waals functional, with spin. DFT starts from a learned potential's guess (PET-MAD or PET-OMat) where that lies near the starting structure, and from the starting structure too where the guess goes far. A few collinear magnetic orders are tried wherever a moment survives, and the relaxation keeps the starting symmetry unless such an order lowers it. All this is at 0 K, for perfectly ordered crystals, without zero-point energy, spin–orbit coupling or a Hubbard U. VASP gives the energies, forces and stresses, and our own optimiser moves the atoms and the cell, with the stress corrected for the finite cutoff.", "caveats": ["This functional's exchange is a GGA's, which makes a magnetic insulator's gap far too narrow, or closes it. In our test rev-vdW-DF2 gave NiCl₂ 1.0 eV, where HSE06 gave 4.2."]}, "notes": ["This functional's exchange is a GGA's, which makes a magnetic insulator's gap far too narrow, or closes it. In our test rev-vdW-DF2 gave NiCl₂ 1.0 eV, where HSE06 gave 4.2."], "structure": {"cell": {"a": 5.672, "c": 10.982}, "sites": [["Mn", "4a", 0, 0, 0], ["Ge", "4b", 0, 0, 0.5], ["P", "8d", 0.2496, 0.25, 0.125]], "relaxed_in": "vdW-DF2", "starting_structure": "a calculated one from the Alexandria database", "before_relaxation": {"space_group": "I-42d", "cell": {"a": 5.5, "c": 10.689}, "sites": [["Mn", "4a", 0, 0, 0], ["Ge", "4b", 0, 0, 0.5], ["P", "8d", 0.2387, 0.25, 0.125]]}}, "values": {"volume_Å3_per_atom": 22.08, "density_g_per_cm3": 3.56, "formation_energy_eV_per_atom": -0.156, "band_gap_eV": 0.39, "least_direct_gap_eV": 0.63, "magnetic_order": "antiferromagnetic", "net_spin_moment_μB_per_formula_unit": 0.0, "largest_atomic_spin_moment_μB": 3.55}, "notes_on_the_results": {"notes": ["Relaxed MnGeP₂: space group I-42d, 8 atoms in the primitive cell, 22.08 Å³ per atom, 3.56 g/cm³", "Neighbours: Mn has 4 P at 2.43 Å [MnP₄ tetrahedron]. Ge has 4 P at 2.43 Å [GeP₄ tetrahedron]. P has 2 Mn at 2.43 Å and 2 Ge at 2.43 Å. The shortest Mn–Mn distance is 3.95 Å, Mn–Ge 3.95 Å and Ge–Ge 3.95 Å.", "Formation energy: −0.156 eV per atom, from antiferromagnetic γ-Mn (space group I4/mmm, not its usual form), Ge (space group Fd-3m) and black P (space group Cmce; measured enthalpies usually start from red P or else from white P, which lies higher).", "Magnetism: antiferromagnetic, with no net moment. Spins are opposed in all of the Mn–Mn pairs at 3.95 Å and in none at 5.67 Å. The spins form alternating (001) layers, 2.7 Å apart. The moments within atomic spheres, whose radii are about 0.4 of each atom's shortest bond and so grow with it, are Mn ±3.55 μB.", "This is the lowest state found from six collinear starts. On the structure relaxed from parallel spins, rougher runs with fewer k-points give the states these energies in meV per Mn, by the share of Mn–Mn pairs that are opposed: this order (all at 3.97 Å and none at 5.63 Å), −83; 3/4 at 3.97 Å and half at 5.63 Å, −67; half at 3.97 Å and none at 5.63 Å, −10.2; half at 3.97 Å and all at 5.63 Å, −6.7; parallel, 0. With each relaxed and with the full k-points, this state lies 192 meV per Mn below parallel spins. The list leaves out further states, from +15.7 up.", "This order ends lower than in the list, after a relaxation that strains the crystal by up to 1.9% and shifts atoms by up to 0.12 Å.", "Band gap (vdW-DF2): 0.39 eV, indirect, from the zone-boundary point k = (0.5, 0.5, 0.5) to the zone-boundary point k = (0, 0, 1). The least direct gap is 0.63 eV, at a point near k = (0, 0, 0.67). Here k is in the reciprocal axes of the conventional cell."]}, "run_times": {"this_calculation": ["The learned potential PET-OMat, first guess at the structure, which DFT may not use (8 atoms): 13 s on 4 vCPUs (AMD EPYC).", "VASP, vdW-DF2 single point, 6 runs (8 atoms, spin-polarised): from 47 s (32 k-points, light settings) to 2.1 min (245 k-points) on 16 vCPUs, summing to 8.1 min.", "VASP, vdW-DF2 single point, 4 runs (16 atoms, 64 k-points, spin-polarised, light settings): 1.9 to 3.5 min each on 32 vCPUs, summing to 10 min.", "The learned potential PET-OMat, finite-difference Hessian to precondition DFT's relaxation, 3 runs (8 atoms): 10 to 12 s each on 4 vCPUs (AMD EPYC), summing to 33 s.", "VASP, vdW-DF2 relaxation, 3 runs (8 atoms, spin-polarised): from 7.9 min (245 k-points, 4 steps) to 9.7 min (147 k-points, 6 steps) on 16 vCPUs, summing to 26 min.", "VASP, vdW-DF2 single point with band energies (8 atoms, 147 k-points, bands at 141 k-points, spin-polarised): 3.9 min on 16 vCPUs (Intel Xeon).", "Together these used 16 vCPU-hours."]}}